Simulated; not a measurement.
{"fragment": "CHCHCCC", "formula": "C5H2", "face": "CoSi₂(110)", "about": "Part of a network of reactions for the thermal atomic layer deposition of CoSi2 on itself. The slab was cut from the crystal at rev-vdW-DF2's lattice (a = 5.349 Å), and is 7.6 Å thick, with its lowest 60% of atoms held and Co and Si outermost. In rev-vdW-DF2 its surface energy is 16% above that of the lowest face that was tried, (111), at chemical potentials midway between those of the film's equilibria with its two neighbouring solids. In rev-vdW-DF2's tests of this slab with Cl, CO and an adatom, a finer k-mesh than the energies' moved an energy of adsorption by up to 0.03 eV (1.8%), a wider cell (where the site was the same) by 0.02 eV (1.3%), and more held layers by 0.03 eV (1.8%), where the percentages are of those energies' mean size.", "method": "Plane-wave PAW DFT. rev-vdW-DF2 made the structures and vibrations, from starts that learned potentials proposed, and r²SCAN+rVV10, optB88-vdW and RPBE are single points on those structures. optB88-vdW is close kin to rev-vdW-DF2, so their agreement shows little, and RPBE has no dispersion, so it binds large fragments too weakly. A star marks what is adsorbed. Each fragment is alone in its cell on a clean face, where a film that grows is crowded and rough. Energies are electronic, with no zero-point energy unless they say so. The slab is Co30Si60, with its lowest 54 atoms held, in a cell of 1.21 nm² by 25 Å, with a dipole correction. Its k-mesh is 2×2 shifted for structures and 3×3 shifted for energies, which are extrapolated from a Gaussian smearing of 0.2 eV. Each energy had a search for lower electronic states. rev-vdW-DF2's also tested for a magnet, and the other methods have spin only where it found one. Free molecules and solids were relaxed in rev-vdW-DF2 too, in cells and meshes of their own, and each method has one cutoff for them and the slab. Atoms count as bonded within 1.22 times the sum of their covalent radii plus 0.1 Å, and hollows of different stacking aren't told apart. Wavenumbers are with the slab held still, so by the reduced mass the stretch of a bond to one of its atoms is too low, by up to about half where that atom is much the lighter.", "search": "The learned potential PET-MAD relaxed 112 starts, which were made by docking it at random sites. It then tried 96 changes to the lowest. Another learned potential relaxed 144 more starts. DFT relaxed 2 of the proposed structures.", "known_errors": ["Against 9 binding energies of H, O and small molecules on Ru, Rh and Ir, derived from measurements, the mean absolute error was 0.33 eV (29% of the mean size) in rev-vdW-DF2, 0.49 (43%) in r²SCAN+rVV10, 0.33 (29%) in optB88-vdW and 0.29 (25%) in RPBE. In rev-vdW-DF2, all of them were too strong. RPBE's error is mostly that of NH₃ and two alkanes, which it binds too weakly or not at all. In rev-vdW-DF2, 7 differences between them of over 0.2 eV (0.61 on average) were 25% off, and 100% had the right sign. So rev-vdW-DF2 missed our pass mark (0.2 eV and 25%, with differences under 50% off and 85% right in sign). Trends between faces are barely tested. No measured case had a halogen, a precursor or a large ligand, or was on Mo or a compound.", "A random 75 early fragments were searched again, about three times as hard and from another seed. In rev-vdW-DF2 that found a state over 0.1 eV lower (3% of a mean formation energy) in 6 of them, by at most 0.8 eV. The larger ones among them had had about 50 to 65 starts on PET-MAD, where later ones have 112."], "first_starts_that_became_something_else_on_PET-MAD": {"cyclo[C(CHCH)CC]*": 4, "cyclo[C(CC)CHCH]*": 3, "CHCHC(C)C*": 1}, "formation_energy_eV": {"reaction": "5 CH4(g) → CHCHCCC* + 9 H2(g)", "rev-vdW-DF2": 6.23, "r²SCAN+rVV10": 6.71, "optB88-vdW": 6.26, "RPBE": 7.79, "range": "1.56 eV, 23% of their mean size (0.48 eV without RPBE)", "signs": "agree"}, "in_rev-vdW-DF2": {"bonded": "C to 1 Co and 1 Si (×3); C to 1 Co", "bonds_to_the_slab_Å": {"C1–Co(s)": [1.88], "C1–Si(s)": [2.0], "C3–Si(s)": [1.91], "C3–Co(s)": [2.1], "C4–Co(s)": [2.1], "C6–Si(s)": [1.88], "C6–Co(s)": [2.07]}, "own_bonds_Å": {"C1–C2": 1.27, "C2–C3": 1.39, "C3–C4": 1.43, "C4–H5": 1.09, "C4–C6": 1.42, "C6–H7": 1.09}, "bader_charge_e": -2.27, "bader_charges_e": {"C1": -0.64, "C2": -0.26, "C3": -0.64, "C4": -0.04, "H5": 0.06, "C6": -0.8, "H7": 0.05}, "work_function_eV": {"clean": 5.09, "with_it": 4.81}, "d_band_centre_of_the_bonded_atoms_when_clean_eV": -1.17, "largest_move_of_a_slab_atom_Å": 0.29, "wavenumbers_cm-1": "189 246 282 316 362 422 432 465 479 570 647 807 901 959 1105 1232 1264 1398 1806 3041 3055", "structure_Å": "C1 0.00 0.00 1.18; C2 1.18 0.28 1.59; C3 2.55 0.42 1.42; C4 3.56 1.14 2.12; H5 3.28 1.70 3.02; C6 4.85 1.29 1.55; H7 5.54 1.98 2.04; Co(s) -1.52 -0.05 0.08; Si(s) 0.29 -1.55 -0.05; Co(s) 3.42 1.85 0.15; Si(s) 3.04 -0.61 -0.11; Si(s) 5.41 0.24 0.09"}, "run_times": ["a search for a fragment's poses with the learned potential PET-MAD (97 atoms): 880 s on 16 vCPUs (AMD EPYC).", "relaxations with a learned potential, and not DFT (97 atoms): 30 s on one shared H100.", "rev-vdW-DF2 relaxation of a slab, 3 runs (90 to 97 atoms): 25 to 211 s each on 16 vCPUs (AMD EPYC, Intel Xeon).", "rev-vdW-DF2 single point on a slab, with a search for lower electronic states, 3 runs (90 to 97 atoms): 59 to 470 s each on 16 vCPUs (AMD EPYC, Intel Xeon).", "r²SCAN+rVV10 single point on a slab, with a search for lower electronic states, 2 runs (90 to 97 atoms): 132 to 265 s each on 16 vCPUs (AMD EPYC).", "optB88-vdW single point on a slab, with a search for lower electronic states, 2 runs (90 to 97 atoms): 96 to 154 s each on 16 vCPUs (Intel Xeon).", "RPBE single point on a slab, with a search for lower electronic states, 2 runs (90 to 97 atoms): 38 to 50 s each on 16 vCPUs (AMD EPYC).", "rev-vdW-DF2 force constants of an adsorbate by finite differences in the DFT code, 2 runs (97 atoms): 671 to 1,094 s each on 16 vCPUs (Intel Xeon)."]}